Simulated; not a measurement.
{"formula": "Cs2Np2Se5", "space_group": "Cmce", "property": "magnetic ground state among collinear orders", "method": {"name": "r²SCAN+rVV10", "program": "dft", "known_error": "On compounds of Ce, Yb and the actinides in our tests, it told rightly whether a magnet has a net moment or is an antiferromagnet in 29 of 41, and gave moments to 30 of 43 that have no magnetic order."}, "notes": ["The moments are spins alone, and a site's is that within a sphere whose radius is about 0.4 of its atom's shortest bond.", "A label such as Se1 counts that element's sites, in the structure's order.", "The values with spin–orbit coupling rest on a further run, with no atom moved and the spins started along c. All the others leave it out. A small change in an actinide's spin doesn't show that the coupling matters little.", "The polarisation is averaged over about 0.1 eV.", "A partly filled 5f shell has several states in r²SCAN, and a calculation can end in one that is up to 0.1 eV per atom above the lowest, with another gap and another ranking of the magnetic orders.", "The moments on neptunium are the spins alone, without the orbital moment, which opposes the spin and is usually as large or larger. The real moments on neptunium, and their order, may be quite different, or they may vanish.", "r²SCAN+rVV10 can give a metal moments that are too large, or that the real one lacks, and can choose the wrong order."], "caution": "Some of these results are doubtful; see the notes after them.", "values": {"magnetic_order": "ferromagnetic", "kind_of_order_is_decided_in_this_method": false, "net_moment_μB_per_formula_unit": 6.0, "magnetisation_T": 0.25, "site_moments_μB": {"Np": 3.13, "Se1": -0.15, "Se2": -0.11}, "spin_polarisation_at_fermi_level_percent": 100, "whole_band_gap_of_the_insulating_spin_eV": 1.31, "with_spin_orbit": {"sizes_of_spin_moments_μB": {"Np": 2.94, "Se": 0.1}, "net_spin_moment_μB_per_formula_unit": 5.77}, "without_it_on_the_same_k_points": {"sizes_of_spin_moments_μB": {"Np": 3.17, "Se": 0.14}, "net_spin_moment_μB_per_formula_unit": 6.0}, "list_of_orders": [{"order": "parallel spins", "energy_meV_per_magnetic_atom": 0}, {"order": "spins opposed in none of the Np–Np pairs at 3.62 Å, none at 4.26 Å, none at 6.01 Å, none at 6.03 Å and all at 8.73 Å", "energy_meV_per_magnetic_atom": 0.1}, {"order": "spins opposed in none of the Np–Np pairs at 3.62 Å, half at 4.26 Å, all at 6.01 Å, all at 6.03 Å and half at 8.73 Å", "energy_meV_per_magnetic_atom": 15.3}, {"order": "spins opposed in half of the Np–Np pairs at 3.62 Å, half at 4.26 Å, half at 6.01 Å, half at 6.03 Å and half at 8.73 Å", "energy_meV_per_magnetic_atom": 23}]}, "structure": {"cell": {"a": 17.215, "b": 8.006, "c": 8.008}, "sites": [["Cs", "8d", 0.2083, 0, 0], ["Np", "8f", 0, 0.1594, 0.3397], ["Se", "4a", 0, 0, 0], ["Se", "16g", 0.1034, 0.1439, 0.6437]], "relaxed_in": "r²SCAN+rVV10", "starting_structure": "a calculated one from the Alexandria database"}, "ground_state": {"method": "r²SCAN+rVV10", "program": "dft", "energy_above_hull_meV_per_atom": 41}, "notes_on_the_results": {"notes": ["By their coarse meshes of k-points, the list's energies can be several meV off.", "The magnetic order is undecided, since the lowest states are too close to rank with confidence. One of them has opposed spins and no net moment, and the values are for another. The pairs that Se bridges at over 140° are Np–Se–Np at 6.01 Å (180°) and 6.03 Å (180°).", "This is the lowest state found from 12 collinear starts. The list's distances and energies, per Np, are from rougher runs with fewer k-points, on the structure relaxed from parallel spins. With the full k-points, and relaxed only where that promised a gain, the best other state lies within 0.1 meV per Np of it. The list leaves out further states, from +29 up.", "It is a half-metal, with its gap in the minority spin. r²SCAN puts the filled 5f levels of neptunium too high and the empty ones too low, which can close a gap, and then makes its magnetic order and spin polarisation unreliable.", "The ground state's bands, in r²SCAN+rVV10, touch or overlap only slightly, and that functional can close a real gap."]}}